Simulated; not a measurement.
{"formula": "MnTa3Se8", "space_group": "Imm2", "property": "a calculation that gave no result", "of": {"calculation": "a calculation of field gradients", "settings": {"element": "Mn", "spin_orbit": false}}, "method": {"name": "a calculation of field gradients, for the crystal as relaxed in r²SCAN+rVV10", "program": "dft"}, "notes": ["The remaining notes are on the crystal's structure and ground state.", "Without a U, r²SCAN+rVV10 can turn an insulating sulfide or selenide with moments into a metal, as r²SCAN did GaV₄S₈ in our tests, though most such metals had no gap in HSE06 either.", "r²SCAN+rVV10 can give a metal moments that are too large, or that the real one lacks, and can choose the wrong order."], "caution": "The crystal's structure or ground state is in some doubt; see the notes after the results.", "structure": {"cell": {"a": 3.446, "b": 25.531, "c": 5.936}, "sites": [["Mn", "2a", 0, 0, 0], ["Ta", "2b", 0, 0.5, 0.0188], ["Ta", "4d", 0, 0.2502, 0.0154], ["Se", "4d", 0, 0.0628, 0.3367], ["Se", "4d", 0, 0.1843, 0.6818], ["Se", "4d", 0, 0.315, 0.6812], ["Se", "4d", 0, 0.438, 0.3556]], "relaxed_in": "r²SCAN+rVV10", "starting_structure": "a calculated one, made by putting other elements into a structure from the Materials Project or the Crystallography Open Database and relaxing it with the learned potential PET-OMat"}, "ground_state": {"method": "r²SCAN+rVV10", "program": "dft", "energy_above_hull_meV_per_atom": 47, "magnetic_order": "ferrimagnetic"}, "notes_on_the_results": {"notes": ["The electrons settled in another state when they were calculated again.", "The remaining notes are on the crystal's structure and ground state.", "In its magnetic order, a distortion shifts atoms by up to 0.01 Å, which is averaged out in the structure that is given."]}, "run_times": {"this_calculation": ["r²SCAN+rVV10 single point with electric field gradients, 3 runs (24 atoms, 405 k-points, spin-polarised): 21 to 28 min each on 16 vCPUs (Intel Xeon), summing to 70 min."]}}